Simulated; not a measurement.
{"formula": "HfCoRu2C", "space_group": "P4/mmm", "property": "plasma frequency and Fermi velocity", "method": {"name": "r²SCAN", "program": "The DFT code and BoltzTraP2 26.3.1", "known_error": "In our tests on 28 metals, its plasma frequencies missed the measured ones by 13% in the median and were mostly too high, most of all in the magnets Fe and FeSn, at 1.7 and 2.6 times the measured."}, "notes": ["BoltzTraP2 interpolated the bands from 294 irreducible k-points. The sums over the Fermi surface are at 300 K, without spin–orbit coupling. The plasma frequency is Drude's, unscreened. All electrons are taken to have one mean free path λ, which isn't calculated. Correlations that make electrons heavier are left out.", "These are the figures of the magnetic order that is given, and can change much with that order.", "The remaining notes are on the crystal's structure and ground state.", "r²SCAN puts the magnetic metals Cr, Fe and Co too low in energy beside many of their compounds, so one that has been made can seem unstable, most of all where that element is among its competing phases.", "r²SCAN can give a metal moments that are too large, or that the real one lacks, and can choose the wrong order."], "structure": {"cell": {"a": 4.071, "c": 3.833}, "sites": [["Hf", "1a", 0, 0, 0], ["Co", "1c", 0.5, 0.5, 0], ["Ru", "2e", 0, 0.5, 0.5], ["C", "1d", 0.5, 0.5, 0.5]], "relaxed_in": "r²SCAN", "starting_structure": "a calculated one from the Alexandria database"}, "values": {"plasma_frequency_eV": 2.91, "rms_fermi_velocity_1e5_m_per_s": 4.03, "resistivity_times_mean_free_path_1e-16_ohm_m2": 24.7, "lowest_plasma_frequency_eV": 2.59, "highest_plasma_frequency_eV": 3.05, "resistivity_times_mean_free_path_along_best_axis_1e-16_ohm_m2": 22.4, "resistivity_times_mean_free_path_along_worst_axis_1e-16_ohm_m2": 30.7, "spin_polarisation_of_current_percent": -53}, "ground_state": {"method": "r²SCAN", "program": "dft", "energy_above_hull_meV_per_atom": 131, "magnetic_order": "ferromagnetic"}, "notes_on_the_results": {"notes": ["The plasma frequency is 3.05 eV in the ab plane and 2.59 along c, with a root mean square of 2.91.", "The resistivity times λ is 22.4 × 10⁻¹⁶ Ω m² in the ab plane and 30.7 along c, with a harmonic mean of 24.7.", "The mean plasma frequency is 1.41 eV for the majority spin and 2.54 eV for the minority spin, which add in squares. In these sums the two spins have 0.07 and 0.18 states per eV and atom, with root-mean-square velocities of 3.74 and 4.13 × 10⁵ m/s. With one relaxation time, the current's spin polarisation is 53%, in favour of the minority spin."]}, "run_times": {"this_property": ["r²SCAN single point with band energies (5 atoms, 1,296 k-points, bands at 120 k-points, spin-polarised): 22 s on 4 vCPUs (Intel Xeon).", "r²SCAN single point with band energies, 2 runs (5 atoms, 1,296 k-points, spin-polarised): 12 s (bands at 320 k-points) and 13 s (bands at 294 k-points) on 16 vCPUs (AMD EPYC).", "BoltzTraP2, band interpolation and Boltzmann transport, 2 runs (5 atoms): 4 s (9 bands, 120 irreducible k-points) and 5 s (7 bands, 294 irreducible k-points) on 4 vCPUs (AMD EPYC).", "Together these used 8.7 vCPU-minutes."]}}